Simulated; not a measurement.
{"formula": "MgZrTi2C", "space_group": "P4/mmm", "property": "Bader charges", "method": {"name": "r²SCAN, with Bader's analysis of the density", "program": "our DFT code", "known_error": "In our tests on over 100 crystals, our DFT code's and VASP's mean charges of an element differed by 0.01 e in the median, and by about 0.3 e at most, in perchlorates, where our DFT code's match a calculation with all the electrons."}, "notes": ["A Bader charge is not an oxidation state: in a salt it's usually smaller, and in an alloy it also counts how the atoms share the space.", "Our own script averages the atoms' charges, and gives any maximum of the density on a bond between two like atoms of a non-metal or metalloid to those atoms.", "Electrons between the atoms, as in an electride, count as an atom's unless the density has a maximum there."], "caution": "The crystal's structure or ground state is in some doubt; see the notes after the results.", "structure": {"cell": {"a": 4.282, "c": 4.556}, "sites": [["Mg", "1a", 0, 0, 0], ["Zr", "1c", 0.5, 0.5, 0], ["Ti", "2e", 0, 0.5, 0.5], ["C", "1d", 0.5, 0.5, 0.5]], "relaxed_in": "r²SCAN", "starting_structure": "a calculated one from the Alexandria database"}, "values": {"mean_charges_e": {"Mg": 1.4, "Zr": 0.21, "Ti": 0.6, "C": -2.82}, "mean_basin_volumes_Å3": {"Mg": 6.7, "Zr": 24.1, "Ti": 17.2, "C": 18.3}}, "ground_state": {"method": "r²SCAN", "program": "our DFT code", "energy_above_hull_meV_per_atom": 88, "magnetic_order": "antiferromagnetic"}, "notes_on_the_results": {"notes": ["The remaining notes are on the crystal's structure and ground state.", "Only some starts reach its moments, and DFT often gives such a metal moments that the real one lacks, so this one's may not be real.", "In its magnetic order, a distortion strains the crystal by up to 0.2%, which is averaged out in the structure that is given."]}, "run_times": {"this_property": ["Our DFT code, r²SCAN single point with Bader charges (10 atoms, 8×8×8 k-mesh, spin-polarised): 36 s on 16 vCPUs (Intel Xeon)."]}}